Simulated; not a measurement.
{"formula": "Cr7C3", "space_group": "Pnma", "property": "relaxed structure and ground state", "method": {"name": "PBE", "program": "dft", "in_general": "The crystal is relaxed with density functional theory in a plane-wave PAW code, using PBE, a GGA functional, with spin. DFT starts from a learned potential's guess (PET-MAD or PET-OMat) where that lies near the starting structure, and from the starting structure too where the guess goes far. A few collinear magnetic orders are tried wherever a moment survives, and the relaxation keeps the starting symmetry unless such an order lowers it. All this is at 0 K, for perfectly ordered crystals, without zero-point energy, spin–orbit coupling, a Hubbard U or long-range dispersion forces."}, "values": {"volume_Å3_per_atom": 9.38, "density_g_per_cm3": 7.08, "formation_energy_eV_per_atom": -0.109, "band_gap_eV": 0.0, "magnetic_order": "none"}, "structure": {"cell": {"a": 4.503, "b": 6.899, "c": 12.072}, "sites": [["Cr", "4c", 0.0581, 0.25, 0.1265], ["Cr", "4c", 0.2316, 0.25, 0.7061], ["Cr", "4c", 0.2472, 0.25, 0.9176], ["Cr", "8d", 0.0652, 0.0659, 0.3128], ["Cr", "8d", 0.2478, 0.0666, 0.5244], ["C", "4c", 0.465, 0.25, 0.0613], ["C", "8d", 0.0261, 0.0346, 0.8412]], "relaxed_in": "PBE", "starting_structure": "a measured one from the Crystallography Open Database", "before_relaxation": {"space_group": "Pnma", "cell": {"a": 4.526, "b": 7.01, "c": 12.142}, "sites": [["Cr", "4c", 0.057, 0.25, 0.126], ["Cr", "4c", 0.25, 0.25, 0.706], ["Cr", "4c", 0.261, 0.25, 0.916], ["Cr", "8d", 0.056, 0.064, 0.311], ["Cr", "8d", 0.25, 0.065, 0.521], ["C", "4c", 0.459, 0.25, 0.062], ["C", "8d", 0.028, 0.029, 0.842]]}}, "measured": ["Measured at an unlisted temperature: a = 4.526 Å, b = 7.010 Å and c = 12.142 Å (Annales de Chimie (Paris) 5, 461, 1970; COD 1009019). The relaxed volume is 2.6% smaller. In the measured cell, the relaxed fractional coordinates put every atom within 0.09 Å of its measured place."], "notes_on_the_results": {"notes": ["Relaxed Cr₇C₃: space group Pnma, 40 atoms in the primitive cell, 9.38 Å³ per atom, 7.08 g/cm³", "Neighbours: Cr1 and Cr4 have 3 C at 1.99 to 2.04 Å and 11 Cr at 2.54 to 2.71 Å. Cr2 has 4 C (2 at 2.07 and 2 at 2.39 Å, the nearest two 92° apart) and 11 Cr at 2.49 to 2.76 Å. Cr3 has 3 C (1 at 1.99 and 2 at 2.01 Å) and 12 Cr at 2.54 to 2.76 Å. Cr5 has 4 C (2 at 2.06 to 2.07 and 2 at 2.43 to 2.53 Å, the nearest two 146° apart) and 11 Cr at 2.48 to 2.68 Å. C1 and C2 have 8 Cr (6 at 1.99 to 2.07 and 2 at 2.39 to 2.53 Å).", "Formation energy: −0.109 eV per atom, from antiferromagnetic bcc Cr (space group Im-3m) and graphite (space group P6_3/mmc).", "Magnetism: no moments. No lower state came from starting with parallel or opposed spins.", "Band gap (PBE): none, so it is a metal. The density of states at the Fermi level, averaged over about 0.1 eV, is 0.82 per eV per atom."]}, "run_times": {"this_calculation": ["The learned potential PET-OMat, first guess at the structure, which DFT may not use (40 atoms): 16 s on 4 vCPUs (AMD EPYC).", "PBE single point, 3 runs (40 atoms): from 54 s (96 k-points, light settings) to 1.8 min (30 k-points, spin-polarised) on 4 vCPUs (Intel Xeon), summing to 4.3 min.", "PBE single point, 38 runs: from 15 s (40 atoms, 108 k-points, light settings) to 3.0 min (40 atoms, 80 k-points, spin-polarised, light settings) on 16 vCPUs, summing to 29 min.", "PBE relaxation (40 atoms, 112 k-points, 9 steps): 39 s on 16 vCPUs (AMD EPYC).", "PBE single point with band energies (40 atoms, 120 k-points, bands at 130 k-points): 42 s on 16 vCPUs (AMD EPYC).", "Together these used 8.4 vCPU-hours."]}}